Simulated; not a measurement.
{"formula": "BaCuMnTe3", "space_group": "Cmcm", "property": "relaxed structure and formation energy", "method": {"name": "r²SCAN+rVV10", "program": "dft"}, "notes": ["A learned potential took the relaxation's first steps, and DFT finished it. No distortion of lower symmetry was looked for, except any that an order of spins or orbitals brings, so the crystal may be unstable against one.", "The values with spin–orbit coupling rest on a further run, with no atom moved and the spins started along c. All the others leave it out.", "The hull is built from a list of measured and predicted phases of these elements, in the same method. Most of those were relaxed by a learned potential and then loosely by DFT, which in a few left the potential's cell as it was.", "In our tests the cohesive energies of 22 transition metals missed by 0.4 eV per atom on average, and a compound carries its elements' errors in proportion.", "The states at the Fermi level are averaged over about 0.1 eV.", "A label such as Te1 counts that element's sites, in the structure's order.", "The formation energy is relative to bcc Ba, fcc Cu, antiferromagnetic δ-Mn (lower in r²SCAN+rVV10 than its usual form) and trigonal Te.", "Our list of phases has no other structure of this formula, so none was compared.", "r²SCAN+rVV10 can give a metal moments that are too large, or that the real one lacks, and can choose the wrong order."], "values": {"formation_energy_eV_per_atom": -0.878, "energy_above_hull_meV_per_atom": 55, "cohesive_energy_eV_per_atom": 3.77, "band_gap_eV": 0.0, "states_at_fermi_level_per_eV_per_atom": 0.49, "unenhanced_sommerfeld_coefficient_mJ_per_K2_per_mol_of_atoms": 1.15, "density_g_per_cm3": 6.37, "volume_Å3_per_atom": 27.76, "magnetic_order": "ferromagnetic", "kind_of_order_is_decided_in_this_method": true, "net_moment_μB_per_formula_unit": 4.07, "formation_energy_with_spin_orbit_eV_per_atom": -0.877, "band_gap_with_spin_orbit_eV": 0.0, "states_at_fermi_level_with_spin_orbit_per_eV_per_atom": 0.48, "dimensions_of_bonding": 3, "is_polar": false, "nearest_neighbours_Å": {"Cu–Te": 2.59, "Mn–Te": 2.86, "Ba–Te": 3.51}, "neighbours": {"Ba": "8 Te (6 at 3.51 and 2 at 3.63 Å) and 2 Cu at 3.58 Å [1 more Te at 4.27 Å]", "Cu": "4 Te (2 at 2.59 and 2 at 2.61 Å) [CuTe₄ tetrahedron, angles 106 to 121°]", "Mn": "6 Te (2 at 2.86 and 4 at 2.90 Å) [MnTe₆ octahedron, angles 83 to 97°]", "Te1": "2 Cu at 2.59 Å (113° apart), 2 Mn at 2.86 Å and 2 Ba at 3.51 Å", "Te2": "1 Cu at 2.61 Å, 2 Mn at 2.90 Å and 3 Ba (2 at 3.51 and 1 at 3.63 Å)"}, "shortest_distances_of_other_pairs_Å": {"Cu–Mn": 3.54}, "lowest_mixture_of_other_formulas": [{"formula": "Ba2MnTe3", "space_group": "Pnma", "share_of_atoms": 0.5, "formation_energy_eV_per_atom": -1.617, "structure_is_from": "the Materials Project"}, {"formula": "CuMn2Te4", "space_group": "Fd-3m", "share_of_atoms": 0.292, "formation_energy_eV_per_atom": -0.376, "structure_is_by_analogy": true}, {"formula": "Cu7Te4", "space_group": "P-3m1", "share_of_atoms": 0.115, "formation_energy_eV_per_atom": -0.071, "structure_is_from": "OQMD"}, {"formula": "Cu5Te4", "space_group": "Pmm2", "share_of_atoms": 0.094, "formation_energy_eV_per_atom": -0.076, "structure_is_from": "our own calculations"}], "energy_above_that_mixture_meV_per_atom": 55}, "structure": {"cell": {"a": 4.327, "b": 14.076, "c": 10.937}, "sites": [["Ba", "4c", 0, 0.2447, 0.25], ["Cu", "4c", 0, 0.5424, 0.25], ["Mn", "4a", 0, 0, 0], ["Te", "4c", 0, 0.9415, 0.25], ["Te", "8f", 0, 0.3669, 0.5421]], "relaxed_in": "r²SCAN+rVV10", "before_relaxation": {"source": "a calculated one from the Alexandria database", "space_group": "Cmcm", "cell": {"a": 4.335, "b": 14.31, "c": 10.962}, "sites": [["Ba", "4c", 0, 0.2426, 0.25], ["Cu", "4c", 0, 0.5422, 0.25], ["Mn", "4a", 0, 0, 0], ["Te", "4c", 0, 0.9404, 0.25], ["Te", "8f", 0, 0.3697, 0.5394]]}}, "notes_on_the_results": {"notes": ["Through its 8 Te, Ba shares faces with 2 Ba, edges with 4 Ba, 3 Cu and 6 Mn, and corners with 4 Cu and 4 Mn. Through its 4 Te, Cu shares edges with 3 Ba and 4 Mn, and corners with 4 Ba and 2 Cu (Cu–Te–Cu 113°). Through its 6 Te, Mn shares edges with 6 Ba, 4 Cu and 2 Mn, and corners with 4 Ba and 2 Mn (Mn–Te–Mn 146°)."], "on_the_method": {"known_error": "On compounds with a large volume per atom in our tests, it missed measured formation enthalpies by 0.06 eV per atom and volumes by 1.7% on average. Its competing phases and elements may have used any of our builds. Put on one zero, their energies agreed within 0.13 meV per atom in nine of ten, but about one magnetic run in fifty ended in another state."}}, "run_times": {"relaxation_and_ground_state": ["The learned potential PET-OMat, first guess at the structure, which DFT may not use (12 atoms): 9 s on 4 vCPUs (Intel Xeon).", "r²SCAN+rVV10 single point, 2 runs (12 atoms, spin-polarised): 17 s (24 k-points) and 24 s (48 k-points) on 4 vCPUs (AMD EPYC).", "r²SCAN+rVV10 single point, 16 runs (spin-polarised): from 12 s (12 atoms, 144 k-points, light settings) to 1.8 min (24 atoms, 160 k-points) on 16 vCPUs (AMD EPYC), summing to 8.6 min.", "r²SCAN+rVV10 relaxation, 4 runs (spin-polarised): from 20 s (12 atoms, 108 k-points, 6 steps) to 82 s (24 atoms, 54 k-points, 5 steps) on 16 vCPUs (AMD EPYC), summing to 2.6 min.", "r²SCAN+rVV10 single point with band energies, 3 runs (12 atoms, 320 k-points, spin-polarised): from 24 s (bands at 8 k-points) to 45 s (bands at 140 k-points) on 16 vCPUs (AMD EPYC), summing to 1.7 min.", "r²SCAN+rVV10 single point with density of states (12 atoms, 81 k-points, 648-point k-mesh for the density of states, spin-polarised): 27 s on 16 vCPUs (AMD EPYC).", "r²SCAN+rVV10+SOC single point with density of states (12 atoms, 81 k-points, 648-point k-mesh for the density of states): 80 s on 16 vCPUs (AMD EPYC).", "Together these used 4.0 vCPU-hours."]}}